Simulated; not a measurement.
{"formula": "Mg2Ag3Zn4", "space_group": "C2/m", "property": "optical response and colour of a metal", "method": {"name": "r²SCAN", "program": "dft", "known_error": "In our tests on 21 metals, its reflectance near 633 nm missed the measured one by 4 percentage points in the median, but by 19 to 28 in copper, TiN and AuAl₂, and in an earlier test by 38 in VN."}, "notes": ["The spectrum is that of independent particles, without local fields or spin–orbit coupling. The free electrons' damping isn't calculated, but taken as 0.1 eV. The transitions between bands are smeared by 0.1 eV, and their lifetimes, which would smooth peaks and dips, are left out.", "A reflectance is a flat surface's at normal incidence, and the colour is that of its mirror reflection in daylight. They and ε are means over polarisations. The film is free-standing and has that mean ε, and the sunlight is AM1.5G. The sphere is far smaller than the wavelength, and a value for a range is a mean over photon energy.", "r²SCAN puts the filled d bands of Ag too high, so any transitions from them begin too low, in a true metal by some tenths of an eV.", "The lowest plasmon is taken as the first energy at which ε₁ rises through zero with an ε₂ under 2, or under 5 if that zero is sharp. The strongest peak of energy loss can lie far higher. Over 8 eV ε₁ often grazes zero, so the plasmon can be many eV wide, and another zero could have counted. Its energy hasn't been tested against measurement."], "structure": {"cell": {"a": 9.033, "b": 4.107, "c": 8.408, "beta": 111.53}, "sites": [["Mg", "4i", 0.3378, 0, 0.7775], ["Ag", "2a", 0, 0, 0], ["Ag", "4i", 0.3318, 0, 0.4346], ["Zn", "4i", 0.0016, 0, 0.3397], ["Zn", "4i", 0.3285, 0, 0.1101]], "relaxed_in": "r²SCAN", "starting_structure": "a calculated one from the Alexandria database"}, "values": {"unscreened_plasma_energy_of_free_electrons_eV": 7.53, "least_unscreened_plasma_energy_over_polarisations_eV": 6.61, "polarisation_of_plasmon_and_onset": "in the direction in which the crystal conducts best", "lowest_plasmon_eV": 10.16, "interband_onset_eV": null, "reflectance_percent": {"450 nm": 75, "550 nm": 78, "633 nm": 77, "650 nm": 77}, "permittivity_at_633_nm": {"ε1": -23, "ε2": 22}, "interband_ε2": {"0.5 eV": 83, "0.75 eV": 40, "1 eV": 32, "1.25 eV": 34, "1.5 eV": 28, "2 eV": 20, "3 eV": 7.7, "5 eV": 2.0}, "plasmonic_quality_−ε1/ε2_at_633_nm": 1.1, "colour_CIELAB": {"L*": 91, "a*": 0, "b*": 2, "C*": 2}, "sunlight_absorbed_by_an_opaque_piece_percent": 20, "daylight_through_a_10_nm_film_percent": 19, "width_of_hyperbolic_range_eV": 0.0, "absorption_of_a_small_sphere_in_water_um2_per_um3": {"400 to 700 nm": 11, "700 to 1350 nm": 2.5}, "mean_interband_ε2_from_800_to_2500_nm": 39}, "ground_state": {"method": "r²SCAN", "program": "dft", "energy_above_hull_meV_per_atom": 56, "magnetic_order": "none"}, "notes_on_the_results": {"notes": ["The free electrons' plasma energy is 7.53 eV (8.1 perpendicular to the ab plane, 7.8 along b and 6.6 along a). The plasmon is given for light polarised in the direction in which the crystal conducts best. With the transitions between bands, the lowest plasmon lies at 10.16 eV, where that polarisation's ε₁ rises through zero and ε₂, with the free electrons' part, is 1.2.", "For light polarised in the direction in which the crystal conducts best, the ε₂ of the transitions between bands is already over 1 at 0.3 eV, the lowest energy that is looked at, so no onset is given. A clear window, in which it stays under 1 just above the plasmon, is looked for only where the plasmon lies under 5 eV.", "At 633 nm, depending on the polarisation, the reflectance runs from 76 to 80%, a contrast of 4 points.", "The absorption of a small sphere of it in water has no strong, clear peak between 0.5 and 5 eV, but rises to 269 μm² per μm³ by 5 eV. The sphere's plasmon needs ε₁ near −3.5 and a small ε₂."]}, "run_times": {"this_property": ["r²SCAN single point with independent-particle optics (9 atoms, 480 k-points, 240-point k-mesh for the optics, 108 bands, k·p interpolation between the k-points): 48 s on 16 vCPUs (AMD EPYC)."]}}